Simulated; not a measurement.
{"formula": "MgMnPd2", "space_group": "I4/mmm", "property": "relaxed structure and formation energy", "method": {"name": "r²SCAN", "program": "dft", "known_error": "On magnetic metals in our tests, it missed measured formation enthalpies by 0.08 eV per atom and volumes by 2% on average. Its competing phases and elements may have used any of our builds. Put on one zero, their energies agreed within 0.13 meV per atom in nine of ten, but about one magnetic run in fifty ended in another state."}, "notes": ["A learned potential took the relaxation's first steps, and DFT finished it. No distortion of lower symmetry was looked for, except any that an order of spins or orbitals brings, so the crystal may be unstable against one.", "The hull is built from a list of measured and predicted phases of these elements, in the same method. Most of those were relaxed by a learned potential and then loosely by DFT, which in a few left the potential's cell as it was.", "In our tests the cohesive energies of 22 transition metals missed by 0.4 eV per atom on average, and a compound carries its elements' errors in proportion.", "The states at the Fermi level are averaged over about 0.1 eV.", "The formation energy is relative to hcp Mg, antiferromagnetic δ-Mn (lower in r²SCAN than its usual form) and fcc Pd (ferromagnetic in r²SCAN, unlike the real metal; the moments lower that metal by about 10 meV per Pd atom).", "r²SCAN can give a metal moments that are too large, or that the real one lacks, and can choose the wrong order."], "values": {"formation_energy_eV_per_atom": -0.601, "energy_above_hull_meV_per_atom": 30, "cohesive_energy_eV_per_atom": 3.89, "band_gap_eV": 0.0, "states_at_fermi_level_per_eV_per_atom": 0.27, "unenhanced_sommerfeld_coefficient_mJ_per_K2_per_mol_of_atoms": 0.64, "density_g_per_cm3": 7.95, "volume_Å3_per_atom": 15.26, "magnetic_order": "antiferromagnetic", "kind_of_order_is_decided_in_this_method": true, "net_moment_μB_per_formula_unit": 0.0, "dimensions_of_bonding": 3, "is_polar": false, "nearest_neighbours_Å": {"Mg–Pd": 2.72, "Mn–Pd": 2.72}, "neighbours": {"Mg": "8 Pd at 2.72 Å and 4 Mn at 2.99 Å", "Mn": "8 Pd at 2.72 Å and 4 Mg at 2.99 Å", "Pd": "4 Mg at 2.72 Å, 4 Mn at 2.72 Å and 4 Pd at 2.99 Å"}, "lowest_mixture_of_other_formulas": [{"formula": "MgPd", "space_group": "Pm-3m", "share_of_atoms": 0.5, "formation_energy_eV_per_atom": -0.717, "structure_is_from": "the Materials Project"}, {"formula": "MnPd", "space_group": "P4/mmm", "share_of_atoms": 0.5, "formation_energy_eV_per_atom": -0.544, "structure_is_from": "the Materials Project"}], "energy_above_that_mixture_meV_per_atom": 30}, "structure": {"cell": {"a": 4.225, "c": 6.838}, "sites": [["Mg", "2a", 0, 0, 0], ["Mn", "2b", 0, 0, 0.5], ["Pd", "4d", 0, 0.5, 0.25]], "relaxed_in": "r²SCAN", "before_relaxation": {"source": "a calculated one from the Open Quantum Materials Database", "space_group": "I4/mmm", "cell": {"a": 4.255, "c": 6.81}, "sites": [["Mg", "2a", 0, 0, 0], ["Mn", "2b", 0, 0, 0.5], ["Pd", "4d", 0, 0.5, 0.25]]}}, "notes_on_the_results": {"notes": ["Another structure of this formula, one from the Materials Project in space group Fm-3m, lies 10 meV per atom above the crystal.", "Its electrons could fill whole bands, but these overlap the next by at least 1.22 eV."]}, "run_times": {"relaxation_and_ground_state": ["The learned potential PET-OMat, first guess at the structure, which DFT may not use (4 atoms): 6 s on 4 vCPUs (AMD EPYC).", "r²SCAN single point, 7 runs (spin-polarised): from 7 s (4 atoms, 144 k-points) to 19 s (8 atoms, 432 k-points, light settings) on 4 vCPUs (AMD EPYC), summing to 80 s.", "r²SCAN single point, 5 runs (spin-polarised): from 9 s (8 atoms, 500 k-points, light settings) to 18 s (8 atoms, 1,728 k-points) on 16 vCPUs (AMD EPYC), summing to 66 s.", "r²SCAN relaxation (4 atoms, 600 k-points, spin-polarised, 6 steps): 17 s on 4 vCPUs (AMD EPYC).", "r²SCAN relaxation, 2 runs (spin-polarised, 6 steps): 19 s (4 atoms, 3,456 k-points) and 32 s (8 atoms, 1,728 k-points) on 16 vCPUs (AMD EPYC).", "r²SCAN single point with band energies (8 atoms, 1,728 k-points, bands at 186 k-points, spin-polarised): 23 s on 16 vCPUs (AMD EPYC).", "Together these used 44 vCPU-minutes."]}}